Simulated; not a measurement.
{"formula": "CoFeF4", "space_group": "P2_1/c", "property": "electronic permittivity and Born charges", "method": {"name": "HSE06 perturbation theory, with the ions held, on the structure from r²SCAN+U (U = 2.3 eV on Co and 2.5 eV on Fe), in its magnetic order", "program": "dft", "known_error": "In our tests of HSE06 on 15 magnetic insulators, beside four in which it gave no value or didn't finish, the electronic permittivity was typically 6% from the measured one, and no crystal's mean error was much over 10%, except in two compounds of Eu, whose values were 20 and 51% too high."}, "notes": ["The indices and the reflectance, at normal incidence, hold well below the gap and above the vibrations, and the polarisability is by Clausius and Mossotti's relation. A single permittivity is a mean over directions, and the single index and the reflectance follow from the mean electronic permittivity. The principal indices are listed lowest first, and the birefringence is their spread.", "Tensors have x along a and y in the plane of a and b, and a Born tensor is that of the atom at its site's listed position, with a row for each direction of the field. An element's sites are numbered in the structure's order.", "The structure's stability wasn't tested in HSE06.", "The remaining notes are on the crystal's structure and ground state.", "In our tests on five chlorides and bromides, the gap in r²SCAN with a U was up to 1.5 eV too narrow. We have tested no fluoride, whose gap may be several eV too narrow.", "r²SCAN+U can choose the wrong magnetic order, or give one to a crystal that really has none."], "structure": {"cell": {"a": 5.72, "b": 4.688, "c": 5.713, "beta": 110.66}, "sites": [["Co", "2a", 0, 0, 0], ["Fe", "2d", 0.5, 0, 0.5], ["F", "4e", 0.1479, 0.2001, 0.3403], ["F", "4e", 0.3452, 0.6956, 0.643]], "relaxed_in": "r²SCAN+U (U = 2.3 eV on Co and 2.5 eV on Fe)", "starting_structure": "a calculated one from the Alexandria database"}, "values": {"electronic_permittivity": 2.4, "refractive_index": 1.55, "principal_refractive_indices": [1.544, 1.546, 1.56], "birefringence": 0.016, "reflectance_below_the_gap": 0.047, "electronic_polarisability_Å3_per_formula_unit": 5.45, "electronic_permittivity_tensor": [[2.4, 0, 0.02], [0, 2.38, 0], [0.02, 0, 2.42]], "born_charges_e": [{"site": "Co", "mean": 2.25, "tensor": [[2.23, 0.16, 0.04], [0.16, 2.21, -0.11], [0.03, -0.11, 2.3]]}, {"site": "Fe", "mean": 2.31, "tensor": [[2.32, 0.28, 0.06], [0.27, 2.28, -0.19], [0.08, -0.19, 2.34]]}, {"site": "F1", "mean": -1.13, "tensor": [[-1.12, 0.33, -0.02], [0.33, -1.12, -0.24], [-0.02, -0.24, -1.16]]}, {"site": "F2", "mean": -1.15, "tensor": [[-1.16, -0.38, -0.03], [-0.38, -1.13, 0.25], [-0.04, 0.25, -1.15]]}]}, "ground_state": {"method": "r²SCAN+U", "program": "dft", "energy_above_hull_meV_per_atom": 1, "magnetic_order": "antiferromagnetic"}, "run_times": {"this_property": ["HSE06 single point (12 atoms, 36 k-points, spin-polarised): 7.3 min on 16 vCPUs (Intel Xeon).", "HSE06 DFPT permittivity and Born charges with their ground state (12 atoms, 36 k-points, further k-points of its own for the field's response, spin-polarised): 7.7 min on 16 vCPUs (Intel Xeon).", "Together these used 4.0 vCPU-hours."]}}